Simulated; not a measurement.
{"formula": "Ca2MgCu", "space_group": "Cmcm", "property": "Bader charges", "method": {"name": "r²SCAN, with Bader's analysis of the density", "program": "our DFT code", "known_error": "In our tests on over 100 crystals, our DFT code's and VASP's mean charges of an element differed by 0.01 e in the median, and by about 0.3 e at most, in perchlorates, where our DFT code's match a calculation with all the electrons."}, "notes": ["A Bader charge is not an oxidation state: in a salt it's usually smaller, and in an alloy it also counts how the atoms share the space.", "Our own script averages the atoms' charges, and gives any maximum of the density on a bond between two like atoms of a non-metal or metalloid to those atoms.", "Electrons between the atoms, as in an electride, count as an atom's unless the density has a maximum there."], "structure": {"cell": {"a": 3.706, "b": 12.583, "c": 9.272}, "sites": [["Ca", "8f", 0, 0.1345, 0.0646], ["Mg", "4c", 0, 0.4233, 0.25], ["Cu", "4c", 0, 0.7695, 0.25]], "relaxed_in": "r²SCAN", "starting_structure": "a calculated one from the Alexandria database"}, "values": {"mean_charges_e": {"Ca": 1.2, "Mg": -0.12, "Cu": -2.29}, "mean_basin_volumes_Å3": {"Ca": 17.8, "Mg": 31.0, "Cu": 41.5}}, "ground_state": {"method": "r²SCAN", "program": "our DFT code", "energy_above_hull_meV_per_atom": 73, "magnetic_order": "none"}, "run_times": {"this_property": ["Our DFT code, r²SCAN single point with Bader charges (8 atoms, 432 k-points): 36 s on 4 vCPUs (AMD EPYC)."]}}